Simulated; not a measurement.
{"material": "amorphous Ti₆₈La₃₂ oxide", "family": "amorphous high-κ oxides", "design": {"base": "Ti", "second": "La", "second_percent": 32, "third": null, "third_percent": 0, "fourth": null, "fourth_percent": 0, "nitrogen": 0}, "nominal_atomic_percent": {"La": 11.27, "O": 64.79, "Ti": 23.94}, "method": "One cell of this glass, which learned potentials quenched from the melt and DFT then relaxed. One cell's values scatter about the glass's. Springs kept the hot anions from pairing. So fast a quench leaves more disorder than a real glass has, and the composition may really crystallise or unmix. VASP then calculated the cells in r²SCAN+rVV10 at one k-point, without spin. A cell counts as relaxed if no force is over 0.15 eV/Å. A learned potential proposes how the ions follow a strain or a field, and directions in which it slides are pinned. That can leave one cell's modulus a fifth too high. The moduli are Voigt's averages, an upper bound. Neighbours are counted within 1.32 times the cation's usual distance to its three nearest anions, and their means are over the cations. The mean bond length averages each kind of bond's median. The formation energy is from the elements' crystals and molecules, whose runs had their own cutoff and k-meshes, with no correction. The electrons' responses are plain r²SCAN's. The spectrum is of independent electrons on a finer mesh, with the empty bands raised by HSE06's shift. Tauc's line is fitted where α is 30,000 to 200,000 per cm, and no gap is given where it ends well below the cells' lowest transitions. The index is at 633 nm, from ε∞ in a finite field, with that spectrum's dispersion.", "check_against_measurements": {"summary": "Against measurements on dense films and bulk glasses of oxides and oxynitrides, this method's mean error, and its root-mean-square error in a change, were: density 1% low and 5% (45 cases); Young's modulus 18% low and 21% (29 cases); index 1% high and 3% (34 cases); dielectric constant κ 3% low and 37% (76 cases); Tauc gap 13% low and 23% (31 cases, and 1 with no value). Over amorphous materials of all sorts, they were 1% high and 2% for 50 bond lengths, and 1% high and 13% for 53 coordination numbers. No formation energy or thermal conductivity was compared.", "properties": {"density": {"bar": "met", "least_change_taken_as_resolved": "12%"}, "Young's modulus": {"bar": "missed, with an error in a change of 21% (23% among films), against a bar of 11% and 64% for predicting no change", "least_change_taken_as_resolved": "26%"}, "refractive index": {"bar": "missed, with an error in a change of 4.1% among films, against a bar of 3.5% and 19% for predicting no change", "least_change_taken_as_resolved": "7%"}, "dielectric constant κ": {"bar": "missed, with an error in a change of 37% (45% among films), against a bar of 15% and 90% for predicting no change", "least_change_taken_as_resolved": "57%"}, "Tauc gap": {"bar": "missed, with an error in a change of 23%, against a bar of 9% and 39% for predicting no change", "least_change_taken_as_resolved": "26%"}, "mean bond length": {"bar": "missed, with an error in a change of 2.7% among films, against a bar of 2% and 22% for predicting no change", "least_change_taken_as_resolved": "4%"}, "mean coordination number": {"bar": "missed, with an error in a change of 13% (15% among films), against a bar of 10% and 69% for predicting no change", "least_change_taken_as_resolved": "17%"}}}, "known_limit": "In the comparison with measurements, five of nine films with much La or Zr had a calculated κ of 1.6 to 1.8 times the measured one, though two of LaLuO₃ had a third too little. So a rise in κ that comes from adding either may not be real.", "atoms_in_the_cell": {"La": 12, "O": 66, "Ti": 24}, "density_g_per_cm3": 5.02, "youngs_modulus_gpa": 113.939, "mean_coordination": 6.583, "mean_bond_length_angstrom": 2.21, "formation_energy_ev_per_atom": -3.531, "static_dielectric_constant": 28.894, "refractive_index": 2.269, "tauc_gap_ev": 4.28, "bulk_modulus_gpa": 109.789, "shear_modulus_gpa": 42.93, "electronic_dielectric_constant": 4.898, "hse06_gap_between_levels_at_gamma_ev": 3.974, "failures": [], "structure_from_the_learned_potential": {"cubic_cell_side_angstrom": 10.924, "positions_angstrom": {"La": [[4.011, 9.208, 6.326], [10.618, 6.809, 1.011], [1.813, 1.11, 4.883], [0.497, 6.938, 7.681], [6.949, 8.108, 1.16], [9.79, 9.802, 9.875], [7.764, 4.997, 6.018], [2.076, 3.97, 9.912], [4.85, 0.977, 0.142], [5.237, 3.089, 3.685], [9.57, 10.536, 2.612], [4.687, 6.355, 8.561]], "O": [[3.929, 9.972, 9.795], [5.405, 7.768, 10.32], [6.428, 10.215, 10.876], [5.889, 4.773, 7.334], [7.564, 7.213, 5.92], [5.929, 5.309, 4.382], [0.958, 9.408, 3.184], [3.113, 0.486, 6.878], [2.753, 8.057, 8.318], [5.565, 0.125, 5.241], [5.878, 8.163, 7.698], [10.701, 5.255, 9.628], [0.813, 3.844, 3.693], [8.5, 6.264, 0.086], [7.748, 8.725, 9.321], [10.62, 2.042, 9.473], [4.812, 9.326, 2.068], [1.239, 5.323, 5.705], [6.56, 4.027, 1.755], [9.415, 5.087, 2.851], [3.881, 6.571, 5.758], [3.414, 10.23, 4.096], [8.617, 6.349, 8.141], [0.861, 3.093, 1.01], [3.175, 7.477, 3.041], [1.398, 8.472, 5.856], [8.184, 3.601, 8.463], [9.386, 8.847, 1.037], [4.051, 3.487, 1.155], [5.052, 6.26, 1.854], [1.845, 5.493, 1.396], [2.469, 1.67, 10.451], [10.619, 1.092, 4.228], [5.631, 10.671, 7.939], [2.58, 2.109, 2.82], [5.451, 1.085, 2.506], [7.666, 3.21, 3.944], [0.483, 8.007, 9.862], [6.669, 1.951, 9.724], [8.377, 1.125, 5.628], [6.14, 4.754, 9.977], [4.327, 2.911, 8.951], [8.852, 0.934, 10.911], [9.785, 3.801, 5.424], [0.463, 6.767, 3.341], [9.315, 2.222, 2.377], [10.139, 6.702, 5.505], [3.461, 3.045, 5.762], [0.192, 0.557, 1.048], [7.271, 9.961, 3.225], [5.832, 2.22, 6.961], [2.446, 8.23, 0.669], [8.941, 3.62, 0.236], [1.977, 2.544, 7.892], [3.391, 4.785, 3.748], [7.636, 9.706, 6.347], [2.823, 10.748, 1.402], [3.705, 5.668, 10.629], [9.729, 8.964, 7.519], [9.635, 9.375, 4.793], [8.512, 0.524, 8.118], [8.074, 7.448, 3.221], [0.091, 0.544, 6.911], [1.217, 10.45, 9.248], [5.573, 8.23, 4.415], [2.699, 5.189, 7.802]], "Ti": [[6.138, 3.448, 8.596], [3.228, 6.717, 1.269], [7.837, 8.109, 7.598], [5.45, 10.412, 3.355], [2.903, 4.957, 5.986], [2.32, 9.041, 9.769], [8.884, 5.182, 9.63], [0.951, 1.165, 8.437], [5.222, 4.76, 0.672], [2.817, 9.318, 2.586], [0.262, 8.213, 4.557], [9.258, 2.324, 4.542], [5.78, 9.325, 9.44], [10.135, 2.225, 0.608], [1.844, 1.321, 1.169], [7.535, 8.422, 4.52], [8.325, 3.849, 2.163], [4.714, 6.553, 4.048], [8.43, 1.855, 9.316], [10.711, 5.361, 4.352], [6.624, 0.489, 6.656], [3.856, 2.081, 7.301], [2.144, 3.973, 2.592], [9.453, 10.464, 6.407]]}}, "structure_relaxed_by_dft": {"cubic_cell_side_angstrom": 10.859, "positions_angstrom": {"La": [[3.814, 9.093, 6.225], [10.607, 6.819, 0.973], [1.771, 1.268, 4.964], [0.464, 6.873, 7.641], [6.907, 8.093, 1.068], [9.692, 9.775, 9.75], [7.784, 5.0, 5.958], [2.125, 3.958, 9.877], [4.865, 1.047, 0.1], [5.243, 2.938, 3.843], [9.478, 10.46, 2.556], [4.684, 6.399, 8.491]], "O": [[3.857, 9.949, 9.72], [5.305, 7.816, 10.252], [6.409, 10.225, 10.715], [5.915, 4.861, 7.31], [7.453, 7.221, 5.928], [5.923, 5.246, 4.38], [0.85, 9.22, 3.054], [2.962, 0.401, 6.789], [2.677, 8.004, 8.247], [5.479, 0.34, 5.137], [5.706, 8.344, 7.625], [10.693, 5.246, 9.606], [0.85, 3.633, 3.742], [8.47, 6.256, 0.085], [7.658, 8.63, 9.241], [10.607, 2.115, 9.467], [4.751, 9.239, 2.029], [1.267, 5.212, 5.722], [6.484, 3.895, 1.765], [9.369, 4.985, 2.914], [3.85, 6.464, 5.741], [3.312, 10.186, 4.034], [8.688, 6.369, 8.081], [0.919, 3.06, 1.039], [3.145, 7.414, 3.048], [1.341, 8.397, 5.765], [8.191, 3.643, 8.407], [9.303, 8.804, 0.999], [3.935, 3.443, 1.016], [5.048, 6.197, 1.857], [1.856, 5.415, 1.401], [2.408, 1.612, 10.285], [10.417, 0.806, 4.501], [5.359, 0.159, 7.884], [2.639, 2.031, 2.813], [5.403, 1.068, 2.442], [7.634, 3.163, 3.978], [0.449, 7.974, 9.803], [6.686, 2.044, 9.722], [8.279, 1.197, 5.64], [6.122, 4.779, 9.928], [4.386, 2.832, 8.867], [8.849, 0.937, 10.858], [9.78, 3.709, 5.468], [0.498, 6.618, 3.34], [9.33, 2.193, 2.433], [10.046, 6.574, 5.462], [3.571, 2.955, 5.79], [0.226, 0.56, 1.089], [7.185, 9.881, 3.189], [5.967, 2.362, 6.83], [2.376, 8.131, 0.673], [8.921, 3.616, 0.298], [2.074, 2.491, 7.802], [3.412, 4.69, 3.71], [7.555, 9.75, 6.292], [2.788, 10.618, 1.327], [3.713, 5.677, 10.553], [9.639, 8.952, 7.4], [9.469, 9.217, 4.705], [8.432, 0.568, 8.074], [7.929, 7.327, 3.175], [0.069, 0.567, 6.998], [1.184, 10.367, 9.237], [5.478, 8.191, 4.41], [2.706, 5.166, 7.826]], "Ti": [[6.167, 3.497, 8.517], [3.219, 6.646, 1.272], [7.87, 8.172, 7.509], [5.361, 10.34, 3.305], [2.94, 4.844, 6.049], [2.256, 8.961, 9.726], [8.88, 5.204, 9.551], [1.042, 1.192, 8.475], [5.199, 4.697, 0.677], [2.734, 9.224, 2.561], [0.177, 8.097, 4.494], [9.228, 2.318, 4.506], [5.629, 9.347, 9.321], [10.138, 2.231, 0.6], [1.887, 1.282, 1.138], [7.466, 8.361, 4.456], [8.274, 3.793, 2.171], [4.702, 6.475, 4.027], [8.42, 1.889, 9.271], [10.729, 5.23, 4.359], [6.579, 0.544, 6.566], [4.022, 1.845, 7.315], [2.18, 3.871, 2.583], [9.448, 10.579, 6.21]]}}, "run_times": ["melt and quench on the learned potential PET-MAD-S 1.6 (with VASP's single points, to correct its pressure), 6 runs (97 to 102 atoms): 6,813 to 9,211 s each on 4 vCPUs (AMD EPYC).", "r²SCAN+rVV10 relaxation in VASP, 6 runs (97 to 102 atoms): 505 to 2,739 s each on 16 vCPUs (AMD EPYC).", "r²SCAN response to a field in VASP, 4 runs (97 to 102 atoms): 2,277 to 3,523 s each on 16 vCPUs (AMD EPYC).", "r²SCAN+rVV10 force constants in VASP, 4 runs (97 to 102 atoms): 957 to 1,556 s each on 16 vCPUs (AMD EPYC, Intel Xeon).", "r²SCAN+rVV10 elastic constants in VASP, 6 runs (97 to 102 atoms): 1,288 to 3,005 s each on 16 vCPUs (AMD EPYC, Intel Xeon).", "HSE06 levels in VASP, 4 runs (97 to 102 atoms): 398 to 640 s each on 16 vCPUs (AMD EPYC).", "r²SCAN optical spectrum in VASP, 4 runs (97 to 102 atoms): 804 to 2,022 s each on 16 vCPUs (AMD EPYC, Intel Xeon)."]}